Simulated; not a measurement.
{"formula": "Gd2Ni2O5", "space_group": "P4/mmm", "property": "lattice thermal conductivity", "of": {"temperature_K": 300}, "method": {"name": "harmonic phonons by finite displacements in r²SCAN+U", "program": "Our DFT code for the forces and phonopy 4.13 for the interpolation, with our own scripts for the force constants and sums", "known_error": "In our tests of r²SCAN, 11 of 136 crystals with a measured structure had an imaginary mode, and in 7 crystals whose lowest mode was at 20i to 73i cm⁻¹, VASP's lay within 9 cm⁻¹ of it."}, "notes": ["Its magnetic state has less symmetry than its space group, as has any distortion that comes with it, which can split modes, and where it makes two kinds of one named point, the softer is listed.", "The remaining notes are on the crystal's structure and ground state.", "In our tests on oxides, the gap in r²SCAN with a U missed measured ones by 0.5 eV on average, and was about as often too wide as too narrow.", "r²SCAN+U can choose the wrong magnetic order, or give one to a crystal that really has none."], "caution": "Some of these results are doubtful; see the notes after them.", "values": {"conductivity_W_per_m_K": null}, "structure": {"cell": {"a": 3.879, "c": 6.903}, "sites": [["Gd", "1a", 0, 0, 0], ["Gd", "1b", 0, 0, 0.5], ["Ni", "2h", 0.5, 0.5, 0.2757], ["O", "1c", 0.5, 0.5, 0], ["O", "4i", 0, 0.5, 0.2858]], "relaxed_in": "r²SCAN+U (U = 2.4 eV on Ni)", "starting_structure": "a calculated one from the Open Quantum Materials Database"}, "ground_state": {"method": "r²SCAN+U", "program": "our DFT code", "energy_above_hull_meV_per_atom": 276, "magnetic_order": "antiferromagnetic"}, "notes_on_the_results": {"notes": ["No conductivity was calculated, since the Boltzmann equation needs every phonon to be real.", "There are imaginary modes at 6 of the 6 wavevectors that were calculated. The lowest calculated mode is 231i cm⁻¹ at A. It has 95% of its kinetic energy on O. O moves furthest. So the crystal would distort at 0 K, unless zero-point motion prevents it. Heat can make such a structure stable, which harmonic phonons can't show."]}, "run_times": {"this_property": ["Our DFT code, r²SCAN+U single point (18 atoms, 128 k-points, spin-polarised): 70 s on 4 vCPUs (AMD EPYC).", "Our DFT code, r²SCAN+U single point, 40 runs (spin-polarised): from 40 s (18 atoms, 128 k-points) to 2.7 min (36 atoms, 64 k-points) on 16 vCPUs (AMD EPYC), summing to 62 min.", "Our DFT code, PBEsol+U single point, 2 runs (18 atoms, spin-polarised): 19 s (192 k-points) and 55 s (54 k-points) on 4 vCPUs.", "Our DFT code, PBEsol+U relaxation (18 atoms, 54 k-points, spin-polarised, 7 steps): 35 s on 4 vCPUs (Intel Xeon 6975P-C).", "Our DFT code, PBEsol+U single point with band energies, 2 runs (18 atoms, 192 k-points, spin-polarised): 44 s (bands at 40 k-points) and 50 s (bands at 29 k-points) on 4 vCPUs.", "Our DFT code, PBEsol+U DFPT permittivity and Born charges with their ground state (18 atoms, 96 k-points, 384-point k-mesh for the field's response in a reduced basis, spin-polarised): 2.8 min on 16 vCPUs (AMD EPYC).", "phonopy, phonon spectrum and thermal properties from given force constants (9 atoms): 2 s on 4 vCPUs (AMD EPYC).", "phonopy, phonon density of states from given force constants (9 atoms): 2 s on 4 vCPUs (AMD EPYC).", "Together these used 18 vCPU-hours."]}}